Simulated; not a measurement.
{"molecule": "Zn(NMe2)", "what": "The cross section and rate for the ionisation of (dimethylamido)zinc by electrons, with its polarisability, in the gas", "formula": "C2H6NZn", "ligands": {"NMe2": "dimethylamido"}, "about": "Each species is calculated as one molecule in vacuum, in its lowest form found. Molecules are chosen to fill series, and some have never been made.", "series": ["The ions of M(NMe2), in the gas", "The ions of ZnX, in the gas"], "method": {"structure": "The lowest form found of the neutral, a doublet, from starts that the learned potential OrbMol-v2 proposed. It was relaxed in ωB97X-D3(BJ), in PySCF.", "cross_section": "The binary-encounter-Bethe (BEB) model of Kim and Rudd (Phys. Rev. A 50, 3954), a formula with no fitted constant, on the binding and kinetic energies of Hartree–Fock orbitals from PySCF 2.15.1. Those are in def2-TZVP. The level with the largest share (99%) of the orbital that ωB97X-D3(BJ)'s ion lacks is moved to ωB97M-V's vertical ionisation energy, as is any that lies above that, and the others keep Hartree–Fock's energies, which are often too deep. The rates depend strongly on those levels, so they're rougher than the peak. It's the total over all the ions that a collision gives, but leaves out excitation followed by autoionisation. Orbitals of like energies are listed together. Atoms beyond Ne have that basis uncontracted, and SBKJC core potentials, after Huo and Kim (Chem. Phys. Lett. 319, 576). Ionisation from those cores is left out.", "on_G₀W₀'s_levels": "The same sum, on ωB97X-D3(BJ)'s orbitals in that basis, with their binding energies from PySCF's G₀W₀ (density-fitted, by analytic continuation), and with no level moved. Each estimates a band of the photoelectron spectrum, without spin–orbit coupling, though beyond about 20 eV a real band often breaks up into satellites. Levels that DFT puts deeper than 40 eV only keep DFT's energies, and are marked so. A level's make-up is Löwdin's, in the free atoms' orbitals. Each spin has levels of its own, which only roughly stand for the ion's multiplets.", "dipole_and_polarisability": "ωB97M-V without its VV10 term, in PySCF, with all electrons in x2c-TZVPPall and diffuse functions. The polarisability is the electronic part alone, from the dipole in small static fields."}, "checks_against_measurements": ["On 13 measured peak cross sections of main-group molecules (etchants, CO2 and halides of Si, Ga, Ge and Sn), BEB on Hartree–Fock's levels is off by a mean of 1.54 Å² (20.6%), and it misses the limits that were set beforehand (20% in values, 50% in their differences, and 85% of those with the right sign). Its mean signed error is -9.8%, and its largest is 3.71 Å². Its differences between related molecules are 38% off, and 10 of the 11 that are clearly not zero have the right sign. On those 13, BEB on G₀W₀'s levels is off by 22.7%, and misses the limits too. On 7 more (alcohols, oxides of nitrogen and C2H2), which are too few to judge, the two are off by 12.5% and 20.6%, or 16.1% and 19.5% with a rough value for SiMe4.", "The rates, and the cross sections away from the peak, aren't checked.", "On 240 measured photoelectron bands up to 20 eV, of 50 small closed-shell molecules with no metal (matched in order), G₀W₀ is off by a mean of 0.24 eV (1.6%) and at most 1.0 eV, which passes the limit of 3% that was set beforehand. On 58 measured first bands of closed shells, many with heavy atoms, G₀W₀ is off by a mean of 0.15 eV (1.3%) and at most 0.5 eV, which passes the limit of 3% that was set beforehand. Radicals' aren't checked.", "On 16 measured polarisabilities (of hydrides, halides, three metallocenes and OsO4), ωB97M-V is off by a mean of 0.31 Å³ (3.6%), which passes the limit of 6% that was set beforehand, as do its trends. It had no case like this one, so this counts as unchecked."], "vertical_ionisation_energy_eV": {"ωB97M-V": 7.53, "PBE0-D3(BJ)": 7.4, "r²SCAN-D4": 7.38, "B2GP-PLYP-D3(BJ)": 7.51, "CCSD(T)": 7.59}, "Hartree–Fock_orbitals_[binding_eV,kinetic_eV,electrons]": [[8.0, 21.0, 1], [8.5, 42.8, 1, "moved to the ionisation energy"], [8.7, 40.8, 1], [11.6, 43.2, 1], [12.3, 42.0, 1], [13.5, 34.5, 2], [14.2, 27.4, 2], [15.6, 37.2, 2], [16.2, 27.9, 2], [16.5, 32.5, 1], [16.7, 36.1, 1], [20.8, 198.6, 2], [21.6, 300.2, 8], [22.6, 126.4, 2], [25.3, 37.8, 2], [31.4, 47.4, 2], [106.1, 151.1, 6], [158.4, 79.2, 2], [305.6, 436.0, 4], [421.9, 601.9, 2]], "BEB_cross_section_Å²": {"8 eV": 0.0492, "10 eV": 0.661, "12 eV": 1.3, "15 eV": 2.41, "20 eV": 4.62, "30 eV": 7.84, "50 eV": 10.5, "70 eV": 11.1, "100 eV": 10.9, "200 eV": 8.89, "500 eV": 5.5, "1000 eV": 3.45}, "its_peak": {"eV": 75, "Å²": 11.1}, "BEB_rate_coefficient_for_Maxwellian_electrons_m³_per_s": {"kT = 2 eV": {"value": 7.1e-16, "with_the_methods'_highest_and_lowest_ionisation_energies": [6.9e-16, 7.3e-16]}, "kT = 3 eV": {"value": 3.9e-15, "with_the_methods'_highest_and_lowest_ionisation_energies": [3.9e-15, 4e-15]}, "kT = 5 eV": {"value": 1.9e-14, "with_the_methods'_highest_and_lowest_ionisation_energies": [1.9e-14, 2e-14]}, "kT = 10 eV": {"value": 8.4e-14, "with_the_methods'_highest_and_lowest_ionisation_energies": [8.4e-14, 8.5e-14]}}, "on_G₀W₀'s_levels": {"G₀W₀_levels_[binding_eV,kinetic_eV,electrons,make-up]": [[7.7, 45.4, 1, "73% N 2p"], [7.8, 32.1, 1, "46% Zn 4s, 32% N 2p"], [8.0, 40.3, 1, "57% N 2p"], [11.1, 48.0, 1, "41% N 2p"], [11.6, 47.9, 1, "33% N 2p, 23% Zn 4s"], [12.8, 35.0, 2, "52% C 2p, 32% H 1s"], [13.5, 28.2, 2, "59% C 2p, 38% H 1s"], [14.6, 56.4, 2, "46% C 2p, 26% N 2p"], [15.1, 39.9, 2, "52% C 2p, 26% H 1s"], [15.3, 80.6, 1, "42% C 2p, 22% H 1s"], [15.4, 89.0, 1, "40% C 2p, 21% Zn 3d"], [16.9, 217.5, 2, "69% Zn 3d"], [16.9, 294.0, 8, "97% Zn 3d"], [19.8, 52.3, 2, "29% H 1s, 21% C 2s"], [22.6, 38.3, 2, "48% C 2s, 32% H 1s"], [26.9, 47.8, 2, "44% N 2s, 28% C 2s"], [90.2, 150.4, 6, "100% Zn 3p", "DFT's"], [137.5, 78.8, 2, "100% Zn 3s", "DFT's"], [279.7, 435.5, 4, "99% C 1s", "DFT's"], [391.2, 601.5, 2, "100% N 1s", "DFT's"]], "BEB_cross_section_Å²": {"8 eV": 0.047, "10 eV": 0.679, "12 eV": 1.32, "15 eV": 2.52, "20 eV": 4.93, "30 eV": 8.4, "50 eV": 11.3, "70 eV": 12.0, "100 eV": 11.8, "200 eV": 9.8, "500 eV": 6.15, "1000 eV": 3.88}, "its_peak": {"eV": 78, "Å²": 12.0}, "BEB_rate_coefficient_for_Maxwellian_electrons_m³_per_s": {"kT = 2 eV": 7.3e-16, "kT = 3 eV": 4.1e-15, "kT = 5 eV": 2e-14, "kT = 10 eV": 9e-14}, "agreement": "Its first level, at 7.73 eV, is 3% above ωB97M-V's vertical ionisation energy. Its peak is 8% above that on Hartree–Fock's levels, and its rate at kT = 3 eV is 5% above theirs."}, "in_ωB97M-V": {"dipole_moment_D": 0.49, "mean_polarisability_Å³": 11.0}, "atoms_in_ωB97X-D3(BJ)_Å": "Zn 0.000 0.000 0.000; C -0.844 1.927 -2.002; N -0.926 1.485 -0.629; C -2.062 2.044 0.067; H -1.739 1.660 -2.588; H -0.736 3.022 -2.059; H 0.023 1.489 -2.505; H -2.008 3.144 0.096; H -2.101 1.693 1.102; H -3.022 1.781 -0.409", "run_times": ["ωB97X-D3(BJ) relaxations of a neutral species, with its vibrations, and its single points in four functionals and with spin–orbit coupling, and its ions at that structure, its Hartree–Fock orbitals and its dipole in small fields, in PySCF (10 atoms): 801 s on 4 vCPUs (AMD EPYC).", "ωB97X-D3(BJ) single points of a neutral and its cation, with the neutral's Hartree–Fock orbitals and G0W0 levels, in PySCF (10 atoms): 48 s on 4 vCPUs (AMD EPYC)."]}